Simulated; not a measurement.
{"formula": "Zr2PdPtSn2", "space_group": "Pm", "property": "refractive index and optical absorption", "method": {"name": "r²SCAN by independent particles, moved to HSE06's gap, without excitons, local fields, phonons or spin–orbit coupling", "program": "dft", "known_error": "In our tests on 54 crystals with direct gaps over 1.2 eV, it missed the refractive index measured below the gap by 3% on average, while Abbe numbers were about a quarter too high, and absorption near the edge was often only half the measured."}, "notes": ["If p, d or f levels of Pt form a band edge, spin–orbit coupling mixes them, which can brighten a weak or forbidden transition, though not one that parity forbids.", "The onsets share the error of HSE06's gap. In our tests on nine compounds of Pd, Pt or Ir without moments, none an oxide, fluoride or chloride, HSE06 missed the measured gap by 0.3 eV on average, either way.", "The remaining notes are on the crystal's structure and ground state.", "In an intermetallic compound, boride, carbide or silicide of a transition metal, the gap in r²SCAN can be too wide as well as too narrow."], "caution": "Some of these results are doubtful; see the notes after them.", "structure": {"cell": {"a": 7.8, "b": 4.503, "c": 14.933, "beta": 100.01}, "sites": [["Zr", "1a", 0, 0, 0], ["Zr", "1a", 0.2494, 0, 0.7497], ["Zr", "1a", 0.4988, 0, 0.499], ["Zr", "1a", 0.7494, 0, 0.2496], ["Zr", "1b", 0.2479, 0.5, 0.2491], ["Zr", "1b", 0.4974, 0.5, 0.9989], ["Zr", "1b", 0.7477, 0.5, 0.7491], ["Zr", "1b", 0.9981, 0.5, 0.499], ["Pd", "1a", 0.436, 0, 0.3114], ["Pd", "1a", 0.6859, 0, 0.0619], ["Pd", "1a", 0.936, 0, 0.8119], ["Pd", "1b", 0.9359, 0.5, 0.3116], ["Pt", "1a", 0.1863, 0, 0.562], ["Pt", "1b", 0.1865, 0.5, 0.0621], ["Pt", "1b", 0.4361, 0.5, 0.8116], ["Pt", "1b", 0.6858, 0.5, 0.5619], ["Sn", "1a", 0.1234, 0, 0.3732], ["Sn", "1a", 0.3762, 0, 0.1252], ["Sn", "1a", 0.6262, 0, 0.8753], ["Sn", "1a", 0.8741, 0, 0.6253], ["Sn", "1b", 0.1211, 0.5, 0.8738], ["Sn", "1b", 0.3731, 0.5, 0.624], ["Sn", "1b", 0.6229, 0.5, 0.3729], ["Sn", "1b", 0.8714, 0.5, 0.1246]], "relaxed_in": "r²SCAN", "starting_structure": "a calculated one from the Open Quantum Materials Database"}, "values": {"refractive_index_at_long_wavelengths": 4.07, "electronic_permittivity": 16.5, "refractive_index_at_589_nm": 5.85, "refractive_index_at_589_nm_by_polarisation": {"nearly perpendicular to the bc plane": 5.78, "along b": 5.84, "at 3° from c": 5.93}, "birefringence_at_long_wavelengths": 0.002, "birefringence_at_589_nm": 0.154, "abbe_number": null, "onset_of_direct_absorption_at_1_per_μm_eV": 1.63, "onset_above_band_gap_eV": 0.76, "onset_of_direct_absorption_at_10_per_μm_eV": 1.88, "direct_absorption_at_589_nm_per_μm": 29, "efficiency_of_an_ideal_solar_cell_0.5_μm_thick_by_direct_absorption_percent": 13.8}, "ground_state": {"method": "r²SCAN", "program": "dft", "energy_above_hull_meV_per_atom": 1, "magnetic_order": "none"}, "notes_on_the_results": {"notes": ["Every transition is moved up by 0.14 eV, which makes the least direct gap 0.95 eV, as in HSE06. The band gap in HSE06 is 0.87 eV, and without phonons nothing is absorbed between the two.", "The transition across r²SCAN's least direct gap, at Γ, is weak: its Kane energy 2|p|²/m is 0.01 eV, as a mean over polarisations. That is summed over the 3 transitions within about 0.03 eV of the lowest. The first transition at that point whose mean Kane energy is 1 eV or more lies 0.74 eV higher.", "Direct absorption that is under 1 per μm, but can still matter in a thick piece, begins at the least direct gap of 0.95 eV.", "The polarisations' onsets lie close together: their spread, from where one reaches 1 per μm to where all do, is 0.02 eV.", "Up to 8 eV, the mean ε₂, smoothed by 0.1 eV, has peaks of 28 at 2.8 eV and 14 at 5.3 eV.", "Light of 589 nm lies above the direct gap, so the index there is the real part of a complex one, which we haven't tested and which can change fast with the wavelength. The mean index doesn't rise from 656 nm to 486, where it is 5.56 and 5.12, so it has no Abbe number.", "Sunlight (AM1.5G) offers 52.1 mA/cm² above the band gap of 0.87 eV, of which a film 500 nm thick on a mirror, with no reflection at its front, absorbs 26.6 by direct transitions. With only the radiative loss of a perfect absorber with that gap, a film's efficiency would be 13.8%.", "Spin–orbit coupling, which is left out, narrows the least direct gap by 0.08 eV, and may move the onsets by as much."]}, "run_times": {"this_property": ["HSE06 single point with band energies (24 atoms, 32 k-points, bands at 3 k-points): 63 s on 32 vCPUs (Intel Xeon).", "r²SCAN single point with independent-particle optics (24 atoms, 70 k-points, 354 bands, k·p interpolation between the k-points): 4.2 min on 16 vCPUs (Intel Xeon).", "r²SCAN single point with independent-particle optics (24 atoms, 70 k-points, 1 k-point for the optics, 115 empty bands): 89 s on 16 vCPUs (AMD EPYC).", "Together these used 2.1 vCPU-hours."]}}